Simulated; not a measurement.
{"material": "amorphous B₆₆Zr₁₆Al₁₃Si₅ oxynitride with 38% N", "family": "silicate glasses and oxynitrides", "design": {"base": "B", "second": "Si", "second_percent": 5, "third": "Zr", "third_percent": 16, "fourth": "Al", "fourth_percent": 13, "nitrogen": 38}, "nominal_atomic_percent": {"Al": 5.53, "B": 28.1, "N": 21.82, "O": 35.6, "Si": 2.13, "Zr": 6.81}, "method": "One cell of this glass, which learned potentials quenched from the melt and DFT then relaxed. One cell's values scatter about the glass's. Springs kept the hot anions from pairing. So fast a quench leaves more disorder than a real glass has, and the composition may really crystallise or unmix. VASP then calculated the cells in r²SCAN+rVV10 at one k-point, without spin. A cell counts as relaxed if no force is over 0.15 eV/Å. A learned potential proposes how the ions follow a strain or a field, and directions in which it slides are pinned. That can leave one cell's modulus a fifth too high. The moduli are Voigt's averages, an upper bound. Neighbours are counted within 1.32 times the cation's usual distance to its three nearest anions, and their means are over the cations. The mean bond length averages each kind of bond's median. The formation energy is from the elements' crystals and molecules, whose runs had their own cutoff and k-meshes, with no correction. The electrons' responses are plain r²SCAN's. The spectrum is of independent electrons on a finer mesh, with the empty bands raised by HSE06's shift. Tauc's line is fitted where α is 30,000 to 200,000 per cm, and no gap is given where it ends well below the cells' lowest transitions. The index is at 633 nm, from ε∞ in a finite field, with that spectrum's dispersion.", "check_against_measurements": {"summary": "Against measurements on dense films and bulk glasses of oxides and oxynitrides, this method's mean error, and its root-mean-square error in a change, were: density 1% low and 5% (45 cases); Young's modulus 18% low and 21% (29 cases); index 1% high and 3% (34 cases); dielectric constant κ 3% low and 37% (76 cases); Tauc gap 13% low and 23% (31 cases, and 1 with no value). Over amorphous materials of all sorts, they were 1% high and 2% for 50 bond lengths, and 1% high and 13% for 53 coordination numbers. No formation energy or thermal conductivity was compared.", "properties": {"density": {"bar": "met", "least_change_taken_as_resolved": "12%"}, "Young's modulus": {"bar": "missed, with an error in a change of 21% (23% among films), against a bar of 11% and 64% for predicting no change", "least_change_taken_as_resolved": "26%"}, "refractive index": {"bar": "missed, with an error in a change of 4.1% among films, against a bar of 3.5% and 19% for predicting no change", "least_change_taken_as_resolved": "7%"}, "dielectric constant κ": {"bar": "missed, with an error in a change of 37% (45% among films), against a bar of 15% and 90% for predicting no change", "least_change_taken_as_resolved": "57%"}, "Tauc gap": {"bar": "missed, with an error in a change of 23%, against a bar of 9% and 39% for predicting no change", "least_change_taken_as_resolved": "26%"}, "mean bond length": {"bar": "missed, with an error in a change of 2.7% among films, against a bar of 2% and 22% for predicting no change", "least_change_taken_as_resolved": "4%"}, "mean coordination number": {"bar": "missed, with an error in a change of 13% (15% among films), against a bar of 10% and 69% for predicting no change", "least_change_taken_as_resolved": "17%"}}}, "atoms_in_the_cell": {"Al": 6, "B": 28, "N": 22, "O": 36, "Si": 2, "Zr": 7}, "density_g_per_cm3": 2.921, "youngs_modulus_gpa": 100.058, "mean_coordination": 3.721, "mean_bond_length_angstrom": 1.71, "formation_energy_ev_per_atom": -2.103, "static_dielectric_constant": 7.813, "refractive_index": 1.85, "tauc_gap_ev": 4.159, "bulk_modulus_gpa": 87.138, "shear_modulus_gpa": 38.23, "electronic_dielectric_constant": 3.315, "hse06_gap_between_levels_at_gamma_ev": 4.085, "failures": [], "structure_from_the_learned_potential": {"cubic_cell_side_angstrom": 10.514, "positions_angstrom": {"Al": [[8.676, 1.241, 9.676], [9.811, 4.402, 5.93], [3.884, 7.289, 1.982], [5.189, 9.449, 4.294], [7.411, 0.762, 1.669], [10.052, 4.114, 9.542]], "B": [[7.894, 8.722, 5.23], [1.683, 7.602, 2.877], [9.8, 8.36, 3.592], [2.875, 6.432, 8.195], [6.858, 3.059, 0.6], [7.625, 8.062, 9.949], [3.477, 3.295, 2.786], [3.352, 3.035, 5.157], [1.94, 9.203, 0.936], [7.425, 5.281, 4.593], [4.168, 1.885, 8.518], [7.511, 4.306, 7.79], [8.87, 5.68, 2.732], [3.47, 8.941, 6.162], [3.962, 9.103, 10.225], [1.387, 9.699, 6.984], [4.574, 3.383, 10.179], [8.388, 1.104, 6.752], [5.42, 1.55, 3.327], [0.099, 0.912, 7.677], [9.854, 2.003, 1.187], [2.356, 1.658, 6.917], [7.859, 7.83, 7.616], [9.205, 5.835, 8.279], [10.011, 2.363, 3.62], [7.871, 1.265, 4.292], [5.787, 3.75, 5.899], [6.465, 1.993, 7.607]], "N": [[6.903, 1.472, 3.284], [8.769, 8.864, 10.099], [5.232, 1.32, 7.756], [6.881, 7.961, 8.7], [2.948, 2.431, 8.01], [6.682, 3.356, 6.991], [9.165, 8.326, 4.901], [2.166, 8.747, 6.226], [9.185, 0.661, 0.998], [2.882, 3.728, 4.026], [7.653, 1.143, 8.011], [0.638, 7.894, 3.73], [7.57, 5.861, 3.263], [4.755, 9.206, 6.066], [0.017, 2.548, 2.296], [9.035, 8.715, 2.421], [0.628, 9.026, 0.47], [10.064, 5.471, 2.311], [9.042, 4.373, 7.846], [1.471, 0.558, 7.233], [9.064, 7.069, 7.573], [4.84, 2.753, 2.754]], "O": [[7.551, 3.697, 1.547], [6.57, 9.778, 1.46], [1.822, 7.136, 8.699], [9.771, 5.907, 9.554], [2.548, 2.015, 5.639], [4.307, 7.896, 0.3], [4.946, 8.109, 3.147], [7.113, 7.194, 0.419], [10.342, 3.371, 4.545], [4.188, 6.801, 8.348], [2.65, 5.198, 7.587], [0.23, 9.057, 7.47], [1.207, 3.955, 9.423], [10.239, 0.906, 8.938], [7.047, 1.792, 0.159], [4.691, 0.506, 3.785], [2.394, 6.431, 2.683], [2.416, 8.604, 2.112], [6.854, 5.143, 8.633], [5.739, 3.846, 0.254], [2.751, 3.65, 1.666], [4.566, 3.223, 5.794], [7.566, 0.986, 5.632], [3.846, 4.407, 9.646], [9.507, 2.769, 0.006], [2.884, 9.808, 0.16], [6.944, 9.067, 4.304], [9.205, 1.322, 3.971], [6.166, 4.636, 4.804], [8.34, 5.203, 5.513], [4.624, 9.569, 9.157], [4.423, 2.093, 9.887], [5.008, 5.937, 1.536], [9.734, 1.211, 6.629], [0.53, 5.599, 5.925], [7.482, 8.727, 6.585]], "Si": [[9.586, 9.457, 0.989], [2.566, 3.963, 8.627]], "Zr": [[7.0, 8.114, 2.32], [5.9, 9.848, 7.737], [0.314, 7.515, 5.855], [0.055, 7.985, 9.225], [1.195, 4.313, 2.831], [5.533, 6.336, 9.709], [5.946, 4.492, 2.5]]}}, "structure_relaxed_by_dft": {"cubic_cell_side_angstrom": 10.512, "positions_angstrom": {"Al": [[8.67, 1.255, 9.674], [9.815, 4.376, 5.922], [3.878, 7.299, 1.979], [5.191, 9.443, 4.301], [7.402, 0.776, 1.656], [10.052, 4.123, 9.541]], "B": [[7.909, 8.761, 5.247], [1.671, 7.593, 2.879], [9.803, 8.381, 3.605], [2.882, 6.445, 8.188], [6.853, 3.077, 0.6], [7.614, 8.057, 9.954], [3.476, 3.274, 2.768], [3.357, 2.994, 5.134], [1.935, 9.217, 0.941], [7.417, 5.279, 4.573], [4.157, 1.885, 8.545], [7.512, 4.304, 7.782], [8.872, 5.674, 2.716], [3.472, 8.928, 6.173], [3.946, 9.108, 10.223], [1.392, 9.683, 6.998], [4.554, 3.4, 10.197], [8.413, 1.134, 6.756], [5.425, 1.547, 3.327], [0.118, 0.901, 7.702], [9.862, 1.997, 1.179], [2.364, 1.642, 6.917], [7.856, 7.842, 7.618], [9.181, 5.829, 8.27], [10.029, 2.337, 3.606], [7.885, 1.258, 4.284], [5.783, 3.737, 5.888], [6.462, 2.007, 7.623]], "N": [[6.911, 1.471, 3.286], [8.76, 8.856, 10.109], [5.242, 1.327, 7.813], [6.881, 7.948, 8.702], [2.95, 2.437, 8.003], [6.66, 3.367, 6.997], [9.181, 8.369, 4.915], [2.169, 8.734, 6.231], [9.177, 0.666, 0.995], [2.875, 3.683, 4.006], [7.675, 1.192, 8.008], [0.634, 7.89, 3.736], [7.573, 5.862, 3.248], [4.76, 9.19, 6.074], [0.045, 2.528, 2.282], [9.028, 8.712, 2.432], [0.624, 9.035, 0.479], [10.062, 5.472, 2.269], [9.046, 4.366, 7.834], [1.489, 0.541, 7.262], [9.041, 7.057, 7.562], [4.845, 2.735, 2.729]], "O": [[7.534, 3.692, 1.574], [6.574, 9.785, 1.438], [1.823, 7.137, 8.708], [9.75, 5.906, 9.551], [2.552, 1.977, 5.633], [4.28, 7.895, 0.294], [4.949, 8.107, 3.149], [7.086, 7.198, 0.431], [10.331, 3.357, 4.532], [4.193, 6.814, 8.335], [2.653, 5.211, 7.567], [0.235, 9.035, 7.486], [1.209, 3.972, 9.412], [10.234, 0.883, 8.956], [7.038, 1.809, 0.15], [4.699, 0.501, 3.79], [2.395, 6.424, 2.691], [2.407, 8.595, 2.111], [6.867, 5.147, 8.635], [5.741, 3.875, 0.236], [2.764, 3.659, 1.64], [4.585, 3.154, 5.751], [7.591, 1.003, 5.633], [3.845, 4.426, 9.631], [9.503, 2.779, 0.003], [2.886, 9.832, 0.175], [6.942, 9.07, 4.32], [9.221, 1.293, 3.948], [6.149, 4.646, 4.797], [8.34, 5.153, 5.484], [4.602, 9.563, 9.145], [4.385, 2.108, 9.921], [4.977, 5.936, 1.529], [9.766, 1.229, 6.639], [0.531, 5.58, 5.915], [7.507, 8.781, 6.606]], "Si": [[9.577, 9.457, 0.998], [2.567, 3.976, 8.609]], "Zr": [[7.007, 8.128, 2.324], [5.89, 9.846, 7.746], [0.313, 7.497, 5.854], [0.05, 7.972, 9.246], [1.195, 4.314, 2.805], [5.522, 6.318, 9.712], [5.912, 4.499, 2.506]]}}, "run_times": ["melt and quench on the learned potential PET-MAD-S 1.6 (with VASP's single points, to correct its pressure), 6 runs (101 atoms): 4,401 to 6,890 s each on 4 vCPUs (AMD EPYC, Intel Xeon).", "r²SCAN+rVV10 relaxation in VASP, 6 runs (101 atoms): 254 to 1,056 s each on 16 vCPUs (AMD EPYC).", "r²SCAN response to a field in VASP, 4 runs (101 atoms): 826 to 1,568 s each on 16 vCPUs (AMD EPYC, Intel Xeon).", "r²SCAN+rVV10 force constants in VASP, 4 runs (101 atoms): 388 to 1,370 s each on 16 vCPUs (AMD EPYC, Intel Xeon).", "r²SCAN+rVV10 elastic constants in VASP, 5 runs (101 atoms): 566 to 1,083 s each on 16 vCPUs (AMD EPYC, Intel Xeon).", "HSE06 levels in VASP, 4 runs (101 atoms): 101 to 141 s each on 16 vCPUs (AMD EPYC, Intel Xeon).", "r²SCAN optical spectrum in VASP, 4 runs (101 atoms): 373 to 588 s each on 16 vCPUs (AMD EPYC).", "r²SCAN+rVV10 elastic constants in VASP, with no result: 858 s on 16 vCPUs (AMD EPYC)."]}